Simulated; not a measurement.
{"formula": "Ba3Sb2", "space_group": "R-3c", "property": "band gap", "method": {"name": "HSE06, without phonons or spin–orbit coupling, but for the values that name the coupling", "program": "dft", "known_error": "In our tests on 150 semiconductors to which it gave 1 to 4 eV, HSE06 missed the measured gap by 0.3 eV on average, and was up to about 1 eV too narrow in ionic ones."}, "notes": ["The change that spin–orbit coupling makes to the gap is from HSE06 made self-consistent with it.", "In our tests on 16 gaps under 4 eV, HSE06 with the coupling was 0.2 eV narrower than measured on average, and it can be 1 eV narrower in an ionic crystal.", "Coordinates of k are in the reciprocal axes of the conventional cell."], "caution": "The crystal's structure or ground state is in some doubt; see the notes after the results.", "structure": {"cell": {"a": 8.829, "c": 22.742}, "sites": [["Ba", "18e", 0.2907, 0, 0.25], ["Sb", "12c", 0, 0, 0.1434]], "relaxed_in": "r²SCAN+rVV10", "starting_structure": "a calculated one from the Alexandria database"}, "values": {"band_gap_eV": 1.52, "gap_type": "indirect", "valence_top_at": "zone-boundary point k = (0, 0.5, 1)", "conduction_bottom_at": "Γ", "least_direct_gap_eV": 1.64, "least_direct_gap_at": "Γ", "band_gap_with_spin_orbit_eV": 1.44, "least_direct_gap_with_spin_orbit_eV": 1.5}, "ground_state": {"method": "r²SCAN+rVV10", "program": "dft", "energy_above_hull_meV_per_atom": 109, "band_gap_eV": 1.25, "band_gap_with_spin_orbit_eV": 1.19, "magnetic_order": "none"}, "notes_on_the_results": {"notes": ["The remaining notes are on the crystal's structure and ground state.", "The crystal lies 109 meV per atom above another structure of this formula, one from our own calculations in space group Pnma."]}, "run_times": {"this_property": ["HSE06 single point with band energies (10 atoms, 3×3×3 k-mesh, bands at 6 k-points): 39 s on 16 vCPUs (Intel Xeon).", "HSE06 single point (10 atoms, 2×2×2 k-mesh): 12 s on 16 vCPUs (Intel Xeon).", "HSE06+SOC single point (10 atoms, 2×2×2 k-mesh): 51 s on 16 vCPUs (Intel Xeon).", "Together these used 27 vCPU-minutes."]}}